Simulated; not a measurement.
{"formula": "Ba2YPaO6", "space_group": "C2/m", "property": "spin–orbit splittings at the band edges", "method": {"name": "r²SCAN with spin–orbit coupling", "program": "dft", "known_error": "In our tests on 11 semiconductors with no atom heavier than tellurium, r²SCAN's split-off energies were typically 5% under the measured ones (in Carrier and Wei, arXiv:cond-mat/0403409), while its gaps are usually too narrow, and its spin splittings have had only one test against measurement (Sakano et al., arXiv:1205.3005)."}, "notes": ["The bands, and so the gap, were made self-consistent with spin–orbit coupling, with no atom moved.", "The crystal has an inversion, which with time reversal keeps every level twofold, so no band's spins are split.", "Coordinates of k are in the reciprocal axes of the conventional cell.", "The remaining notes are on the crystal's structure and ground state.", "Few compounds of Pa have been made, so a missing competing phase is likelier than usual.", "Where empty 5f levels set the gap, that in r²SCAN can be far narrower than a hybrid functional's, and we haven't tested it against measurement.", "With spin–orbit coupling a gap in r²SCAN is usually too narrow, so it needn't be nearer the real one than the gap without."], "values": {"r²SCAN_gap_without_the_coupling_eV": 3.85, "r²SCAN_gap_with_the_coupling_eV": 3.6, "valence_top_at": "zone-boundary point k = (1, 0, 0)", "conduction_bottom_at": "zone-boundary point k = (1, 0, −0.5)", "valence_spin_splitting_meV": 0, "valence_spin_splitting_coefficient_α_eV_Å": 0, "conduction_spin_splitting_meV": 0, "conduction_spin_splitting_coefficient_α_eV_Å": 0}, "structure": {"cell": {"a": 10.702, "b": 6.177, "c": 6.225, "beta": 125.59}, "sites": [["Ba", "4i", 0.2502, 0, 0.7423], ["Y", "2a", 0, 0, 0], ["Pa", "2d", 0, 0.5, 0.5], ["O", "4i", 0.2553, 0, 0.1783], ["O", "8j", 0.0424, 0.2544, 0.2972]], "relaxed_in": "r²SCAN", "starting_structure": "a guess, made by putting other elements into another crystal's structure, and relaxing or resizing it with learned potentials"}, "ground_state": {"method": "r²SCAN", "program": "dft", "energy_above_hull_meV_per_atom": 0, "magnetic_order": "none"}, "notes_on_the_results": {"notes": ["Without the coupling, the valence edge at the zone-boundary point k = (1, 0, 0) has three levels within 301 meV. With it, the second pair of levels there lies 187 meV lower than the first, and the third 605 meV lower. The closest fit to one threefold level has a split-off energy of 467 meV. That doesn't count as a value, since levels so far apart may be unrelated, and fit by chance.", "Without the coupling, the conduction edge at the zone-boundary point k = (1, 0, −0.5) has three levels within 594 meV. With it, the second pair of levels there lies 576 meV higher than the first, and the third 761 meV higher. The closest fit to one threefold level has a split-off energy of 418 meV. That doesn't count as a value, since they may be unrelated f levels of Pa."]}, "run_times": {"this_property": ["r²SCAN+SOC single point with band energies (10 atoms, 60 k-points, with a search for the band edges over many further k-points): 16 s on 16 vCPUs (Intel Xeon)."]}}